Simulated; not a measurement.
{"formula": "Ba3Pd2Au3", "space_group": "Cmcm", "property": "relaxed structure and formation energy", "method": {"name": "r²SCAN", "program": "dft", "known_error": "On alloys and other crystals with few anions or none in our tests, it missed measured formation enthalpies by 0.05 eV per atom and volumes by 1.5% on average. Its competing phases and elements may have used any of our builds. Put on one zero, their energies agreed within 0.13 meV per atom in nine of ten, but about one magnetic run in fifty ended in another state."}, "notes": ["A learned potential took the relaxation's first steps, and DFT finished it. No distortion of lower symmetry was looked for, except any that an order of spins or orbitals brings, so the crystal may be unstable against one.", "The values with spin–orbit coupling rest on a further run, with no atom moved. All the others leave it out.", "The hull is built from a list of measured and predicted phases of these elements, in the same method. Most of those were relaxed by a learned potential and then loosely by DFT, which in a few left the potential's cell as it was.", "In our tests the cohesive energies of 22 transition metals missed by 0.4 eV per atom on average, and a compound carries its elements' errors in proportion.", "The states at the Fermi level are averaged over about 0.1 eV.", "A label such as Ba1 counts that element's sites, in the structure's order.", "The formation energy is relative to bcc Ba, fcc Pd (ferromagnetic in r²SCAN, unlike the real metal; the moments lower that metal by about 10 meV per Pd atom) and fcc Au.", "Our list of phases has no other structure of this formula, so none was compared."], "values": {"formation_energy_eV_per_atom": -0.729, "energy_above_hull_meV_per_atom": 17, "cohesive_energy_eV_per_atom": 3.8, "band_gap_eV": 0.0, "states_at_fermi_level_per_eV_per_atom": 0.31, "unenhanced_sommerfeld_coefficient_mJ_per_K2_per_mol_of_atoms": 0.73, "density_g_per_cm3": 8.7, "volume_Å3_per_atom": 29.01, "magnetic_order": "none", "formation_energy_with_spin_orbit_eV_per_atom": -0.721, "band_gap_with_spin_orbit_eV": 0.0, "states_at_fermi_level_with_spin_orbit_per_eV_per_atom": 0.31, "dimensions_of_bonding": 3, "is_polar": false, "nearest_neighbours_Å": {"Pd–Au": 2.73, "Ba–Pd": 3.31}, "neighbours": {"Ba1": "4 Pd at 3.31 Å and 5 Au (2 at 3.32, 1 at 3.38 and 2 at 3.41 Å)", "Ba2": "4 Pd (2 at 3.36, 1 at 3.56 and 1 at 3.58 Å) and 7 Au (3 at 3.41, 2 at 3.46 and 2 at 3.68 Å)", "Pd": "3 Au (2 at 2.73 and 1 at 2.77 Å) and 6 Ba at 3.31 to 3.58 Å", "Au1": "2 Pd at 2.77 Å (107° apart) and 7 Ba (1 at 3.38, 2 at 3.41 and 4 at 3.68 Å)", "Au2": "2 Pd at 2.73 Å, 1 Au at 2.78 Å and 6 Ba (1 at 3.32, 3 at 3.41 and 2 at 3.46 Å)"}, "lowest_mixture_of_other_formulas": [{"formula": "Ba3Au5", "space_group": "Cmcm", "share_of_atoms": 0.5, "formation_energy_eV_per_atom": -0.81, "structure_is_by_analogy": true}, {"formula": "BaPd2", "space_group": "Fd-3m", "share_of_atoms": 0.375, "formation_energy_eV_per_atom": -0.648, "structure_is_from": "the Materials Project"}, {"formula": "BaAu", "space_group": "Pnma", "share_of_atoms": 0.125, "formation_energy_eV_per_atom": -0.789, "structure_is_from": "the Materials Project"}], "energy_above_that_mixture_meV_per_atom": 17}, "structure": {"cell": {"a": 4.603, "b": 11.788, "c": 17.104}, "sites": [["Ba", "4c", 0, 0.0956, 0.25], ["Ba", "8f", 0, 0.3709, 0.0877], ["Pd", "8f", 0, 0.3311, 0.6201], ["Au", "4c", 0, 0.8086, 0.25], ["Au", "8f", 0, 0.0854, 0.056]], "relaxed_in": "r²SCAN", "before_relaxation": {"source": "a calculated one from the Alexandria database", "space_group": "Cmcm", "cell": {"a": 4.647, "b": 11.922, "c": 17.294}, "sites": [["Ba", "4c", 0, 0.0964, 0.25], ["Ba", "8f", 0, 0.3712, 0.0877], ["Pd", "8f", 0, 0.3303, 0.6198], ["Au", "4c", 0, 0.8099, 0.25], ["Au", "8f", 0, 0.0852, 0.0561]]}}, "notes_on_the_results": {"notes": ["The relaxed crystal is itself among the listed phases, one from Alexandria.", "No lower state came from starting with parallel spins."]}, "run_times": {"relaxation_and_ground_state": ["The learned potential PET-MAD, first guess at the structure, which DFT may not use (16 atoms): 39 s on 4 vCPUs (Intel Xeon).", "r²SCAN single point, 2 runs (16 atoms): 30 s (96 k-points, light settings) and 37 s (24 k-points, spin-polarised) on 4 vCPUs (AMD EPYC).", "r²SCAN single point, 3 runs (16 atoms): from 13 s (96 k-points, spin-polarised, light settings) to 21 s (216 k-points) on 16 vCPUs, summing to 52 s.", "r²SCAN relaxation (16 atoms, 96 k-points, 4 steps): 17 s on 16 vCPUs (AMD EPYC).", "r²SCAN single point with band energies (16 atoms, 120 k-points, bands at 112 k-points): 27 s on 16 vCPUs (AMD EPYC).", "r²SCAN single point with density of states (16 atoms, 54 k-points, 432-point k-mesh for the density of states): 22 s on 16 vCPUs (AMD EPYC).", "r²SCAN+SOC single point with density of states (16 atoms, 54 k-points, 432-point k-mesh for the density of states): 73 s on 16 vCPUs (AMD EPYC).", "Together these used 58 vCPU-minutes."]}}